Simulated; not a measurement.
{"series": "CHCNH2* → CHCNH* + H*, on the clean faces of conductors", "what_changes": "the face", "about": "These values are gathered from the members' own records, and the series may have further members that aren't given here. A pair of members is compared in the methods that have both. The methods disagree on it if two put it in opposite orders, each by more than any stated margin, and it's otherwise too close to tell if one is within that margin. Signs are counted likewise. A percentage is null where the mean size is within the margin. Agreement between methods doesn't show that they're right.", "quantities": [{"quantity": "the reaction's energy, in eV", "methods_and_checks": ["Plane-wave PAW DFT. rev-vdW-DF2 made the structures and vibrations, from starts that learned potentials proposed, and r²SCAN+rVV10, optB88-vdW and RPBE are single points on those structures. optB88-vdW is close kin to rev-vdW-DF2, so their agreement shows little, and RPBE has no dispersion, so it binds large fragments too weakly. A star marks what is adsorbed. Each fragment is alone in its cell on a clean face, where a film that grows is crowded and rough. Energies are electronic, with no zero-point energy unless they say so. Against 9 binding energies of H, O and small molecules on Ru, Rh and Ir, derived from measurements, the mean absolute error was 0.33 eV (29% of the mean size) in rev-vdW-DF2, 0.49 (43%) in r²SCAN+rVV10, 0.33 (29%) in optB88-vdW and 0.29 (25%) in RPBE. In rev-vdW-DF2, all of them were too strong. RPBE's error is mostly that of NH₃ and two alkanes, which it binds too weakly or not at all. In rev-vdW-DF2, 7 differences between them of over 0.2 eV (0.61 on average) were 25% off, and 100% had the right sign. So rev-vdW-DF2 missed our pass mark (0.2 eV and 25%, with differences under 50% off and 85% right in sign). Trends between faces are barely tested. No measured case had a halogen, a precursor or a large ligand, or was on Mo or a compound."], "members": [{"member": "CoSi₂(110)", "rev-vdW-DF2": 0.45, "r²SCAN+rVV10": 0.36, "optB88-vdW": 0.46, "RPBE": 0.51}, {"member": "η₂-CuAl(001)", "rev-vdW-DF2": 0.11, "r²SCAN+rVV10": 0.03, "optB88-vdW": 0.03, "RPBE": 0.15}, {"member": "θ-CuAl₂(101)", "rev-vdW-DF2": 0.17, "r²SCAN+rVV10": -0.04, "optB88-vdW": 0.21, "RPBE": 0.51}], "agreement": {"margin": 0.05, "all methods but RPBE": {"on_each_member's_sign": {"agree": 1, "disagree": 0, "too_close_to_tell": 2}, "on_each_pair's_order": {"agree": 2, "disagree": 1}}, "all methods": {"on_each_member's_sign": {"agree": 1, "disagree": 0, "too_close_to_tell": 2}, "on_each_pair's_order": {"agree": 1, "disagree": 1, "too_close_to_tell": 1}}, "r²SCAN+rVV10 against rev-vdW-DF2": {"on_each_member's_sign": {"agree": 1, "disagree": 0, "too_close_to_tell": 2}, "on_each_pair's_order": {"agree": 2, "disagree": 1}, "mean_difference": -0.127, "mean_absolute_difference_as_percent_of_the_mean_size": 52.1, "mean_absolute_difference_in_changes_between_members_as_percent_of_their_mean_size": 38.2}, "optB88-vdW against rev-vdW-DF2": {"on_each_member's_sign": {"agree": 2, "disagree": 0, "too_close_to_tell": 1}, "on_each_pair's_order": {"agree": 3, "disagree": 0}, "mean_difference": -0.01, "mean_absolute_difference_as_percent_of_the_mean_size": 17.8, "mean_absolute_difference_in_changes_between_members_as_percent_of_their_mean_size": 35.3}, "RPBE against rev-vdW-DF2": {"on_each_member's_sign": {"agree": 3, "disagree": 0}, "on_each_pair's_order": {"agree": 2, "disagree": 0, "too_close_to_tell": 1}, "mean_difference": 0.147, "mean_absolute_difference_as_percent_of_the_mean_size": 60.3, "mean_absolute_difference_in_changes_between_members_as_percent_of_their_mean_size": 88.2}}}, {"quantity": "the barrier, as the rise from the reactants to the highest of them, the top and the products, in eV", "methods_and_checks": ["Plane-wave PAW DFT. rev-vdW-DF2 made the structures and vibrations, from starts that learned potentials proposed, and r²SCAN+rVV10, optB88-vdW and RPBE are single points on those structures. optB88-vdW is close kin to rev-vdW-DF2, so their agreement shows little, and RPBE has no dispersion, so it binds large fragments too weakly. A star marks what is adsorbed. Each fragment is alone in its cell on a clean face, where a film that grows is crowded and rough. Energies are electronic, with no zero-point energy unless they say so. Against 15 barriers of small molecules on Ru, Rh, Ir and NiAl, derived from measurements (three are those of functionals that match molecular beams, one of them RPBE), the mean absolute error was 0.41 eV (46% of the mean size) in rev-vdW-DF2, 0.50 (55%) in r²SCAN+rVV10, 0.35 (39%) in optB88-vdW and 0.16 (18%) in RPBE. On average rev-vdW-DF2 put the 7 from the gas 0.56 eV (77%) too low, the 5 splittings on the surface 0.29 eV (31%) too low and the 3 recombinations 0.28 eV (22%) too high. In rev-vdW-DF2, 29 differences between them of over 0.2 eV (0.87 on average) were 58% off, and 86% had the right sign. So rev-vdW-DF2 missed our pass mark (0.2 eV and 25%, with differences under 50% off and 85% right in sign). RPBE met it. Trends between faces are barely tested. No measured case had a halogen, a precursor or a large ligand, or was on Mo or a silicide."], "members": [{"member": "CoSi₂(110)", "rev-vdW-DF2": 1.38, "r²SCAN+rVV10": 1.52, "optB88-vdW": 1.39, "RPBE": 1.46}, {"member": "η₂-CuAl(001)", "rev-vdW-DF2": 1.44, "r²SCAN+rVV10": 1.43, "optB88-vdW": 1.49, "RPBE": 1.73}, {"member": "θ-CuAl₂(101)", "note": "The top moves an atom of the slab by 0.81 Å, so it doesn't simply lie on the face as that was cut.", "rev-vdW-DF2": 1.36, "r²SCAN+rVV10": 1.39, "optB88-vdW": 1.44, "RPBE": 1.58}], "agreement": {"margin": 0.05, "all methods but RPBE": {"on_each_member's_sign": {"agree": 3, "disagree": 0}, "on_each_pair's_order": {"agree": 0, "disagree": 1, "too_close_to_tell": 2}}, "all methods": {"on_each_member's_sign": {"agree": 3, "disagree": 0}, "on_each_pair's_order": {"agree": 0, "disagree": 2, "too_close_to_tell": 1}}, "r²SCAN+rVV10 against rev-vdW-DF2": {"on_each_member's_sign": {"agree": 3, "disagree": 0}, "on_each_pair's_order": {"agree": 0, "disagree": 1, "too_close_to_tell": 2}, "mean_difference": 0.0533, "mean_absolute_difference_as_percent_of_the_mean_size": 4.3, "mean_absolute_difference_in_changes_between_members_as_percent_of_their_mean_size": 187.5}, "optB88-vdW against rev-vdW-DF2": {"on_each_member's_sign": {"agree": 3, "disagree": 0}, "on_each_pair's_order": {"agree": 1, "disagree": 0, "too_close_to_tell": 2}, "mean_difference": 0.0467, "mean_absolute_difference_as_percent_of_the_mean_size": 3.3, "mean_absolute_difference_in_changes_between_members_as_percent_of_their_mean_size": 87.5}, "RPBE against rev-vdW-DF2": {"on_each_member's_sign": {"agree": 3, "disagree": 0}, "on_each_pair's_order": {"agree": 2, "disagree": 0, "too_close_to_tell": 1}, "mean_difference": 0.197, "mean_absolute_difference_as_percent_of_the_mean_size": 14.1, "mean_absolute_difference_in_changes_between_members_as_percent_of_their_mean_size": 262.5}}}]}